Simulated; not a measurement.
{"formula": "La8MgCu2", "space_group": "C2/m", "property": "Bader charges", "method": {"name": "r²SCAN, with Bader's analysis of the density", "program": "our DFT code", "known_error": "In our tests on over 100 crystals, our DFT code's and VASP's mean charges of an element differed by 0.01 e in the median, and by about 0.3 e at most, in perchlorates, where our DFT code's match a calculation with all the electrons."}, "notes": ["Sites are numbered by element in the order of the structure's list, and are given only where an element's atoms differ by 0.05 e or more.", "A Bader charge is not an oxidation state: in a salt it's usually smaller, and in an alloy it also counts how the atoms share the space.", "Our own script averages the atoms' charges, and gives any maximum of the density on a bond between two like atoms of a non-metal or metalloid to those atoms.", "Electrons between the atoms, as in an electride, count as an atom's unless the density has a maximum there."], "caution": "The crystal's structure or ground state is in some doubt; see the notes after the results.", "structure": {"cell": {"a": 18.809, "b": 5.224, "c": 7.553, "beta": 111.4}, "sites": [["La", "4i", 0.0905, 0, 0.4798], ["La", "4i", 0.1796, 0, 0.9979], ["La", "4i", 0.31, 0, 0.673], ["La", "4i", 0.4673, 0, 0.2408], ["Mg", "2a", 0, 0, 0], ["Cu", "4i", 0.3221, 0, 0.2994]], "relaxed_in": "r²SCAN", "starting_structure": "a calculated one from the Alexandria database"}, "values": {"mean_charges_e": {"La": 0.54, "Mg": -0.87, "Cu": -1.71}, "charges_of_unlike_sites_e": {"La1": 0.35, "La2": 0.67, "La3": 0.65, "La4": 0.48}, "mean_basin_volumes_Å3": {"La": 31.8, "Mg": 32.2, "Cu": 29.4}}, "ground_state": {"method": "r²SCAN", "program": "our DFT code", "energy_above_hull_meV_per_atom": 29, "magnetic_order": "none"}, "notes_on_the_results": {"notes": ["The remaining notes are on the crystal's structure and ground state.", "The crystal's relaxation moved far from the starting structure."]}, "run_times": {"this_property": ["Our DFT code, r²SCAN single point with Bader charges (11 atoms, 315 k-points): 27 s on 16 vCPUs (AMD EPYC)."]}}